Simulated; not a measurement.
{"formula": "Ta6AlSn", "space_group": "Pm-3", "property": "Bader charges", "method": {"name": "r²SCAN, with Bader's analysis of the density", "program": "our DFT code", "known_error": "In our tests on over 100 crystals, our DFT code's and VASP's mean charges of an element differed by 0.01 e in the median, and by about 0.3 e at most, in perchlorates, where our DFT code's match a calculation with all the electrons."}, "notes": ["A Bader charge is not an oxidation state: in a salt it's usually smaller, and in an alloy it also counts how the atoms share the space.", "Our own script averages the atoms' charges, and gives any maximum of the density on a bond between two like atoms of a non-metal or metalloid to those atoms.", "Electrons between the atoms, as in an electride, count as an atom's unless the density has a maximum there.", "The values leave out spin–orbit coupling.", "The remaining notes are on the crystal's structure and ground state.", "r²SCAN puts grey tin, the reference for Sn, about 0.1 eV per atom too far below white tin, the metal (against the real difference in Mehl et al., arXiv:2010.07168). So a metal's formation energy can be about 0.1 eV too high for each Sn atom, as our fit to measured intermetallics also finds, with a wide scatter. That changes its energy above the hull only where elemental Sn is a competing phase."], "structure": {"cell": {"a": 5.241}, "sites": [["Ta", "6f", 0.2464, 0, 0.5], ["Al", "1a", 0, 0, 0], ["Sn", "1b", 0.5, 0.5, 0.5]], "relaxed_in": "r²SCAN", "starting_structure": "a guess, made by putting other elements into a known structure and scaling its cell"}, "values": {"mean_charges_e": {"Ta": 0.13, "Al": 0.22, "Sn": -0.99}, "mean_basin_volumes_Å3": {"Ta": 18.2, "Al": 13.4, "Sn": 21.2}}, "ground_state": {"method": "r²SCAN", "program": "our DFT code", "energy_above_hull_meV_per_atom": 61, "magnetic_order": "none"}, "run_times": {"this_property": ["Our DFT code, r²SCAN single point with Bader charges (8 atoms, 686 k-points): 19 s on 4 vCPUs (AMD EPYC)."]}}